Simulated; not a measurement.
{"formula": "Sr3CoN3", "space_group": "P6_3/m", "property": "magnetic ordering temperature, exchange couplings and magnons", "method": {"name": "r²SCAN linear response, with a classical Monte Carlo", "program": "The DFT code and UppASD 6.0.2", "known_error": "On insulators it came within a fifth of the measured ordering temperature for 10 of 16 in our first test, but within a quarter for only 3 of 11 in a second, where it gave 0.5 to 5 times the measured one."}, "notes": ["These values belong to the calculated collinear order, which may well not be the real one, and another order would have others.", "The spins are turned slightly, with all the electrons free to relax, and the energy is mapped on E = −Σ J e·e over pairs of unit vectors, so a positive J favours parallel spins.", "The response is on a k-mesh of 72 points, with 292 empty bands and a smearing of 0.05 eV.", "The model leaves out anisotropy, which can hold a collinear order against a small gain.", "The Curie–Weiss temperature is much rougher than an ordering temperature, and can have the wrong sign where couplings compete.", "A coupling's neighbours are the number of such pairs that an atom of its first site has, on average.", "With the same couplings, quantum spins S would have mean-field and Curie–Weiss temperatures (S + 1)/S times as large as these classical ones.", "The remaining notes are on the crystal's structure and ground state.", "r²SCAN can choose the wrong magnetic order, or give one to a crystal that really has none."], "caution": "Some of these results are doubtful; see the notes after them.", "values": {"neel_temperature_K": null, "mean_field_temperature_K": null, "curie_weiss_temperature_K": -178, "model_keeps_the_order": false, "magnon_bandwidth_meV": null, "mean_spins_with_what_they_induce_μB": {"Co": 3.84}, "chief_couplings": [{"pair": "Co–Co", "distance_Å": 5.13, "neighbours": 2, "spins": "opposed", "J_meV": 2.4}, {"pair": "Co–Co", "distance_Å": 5.13, "neighbours": 4, "spins": "parallel", "J_meV": 1.6}, {"pair": "Co–Co", "distance_Å": 5.28, "neighbours": 2, "spins": "parallel", "J_meV": -12.8}, {"pair": "Co–Co", "distance_Å": 7.61, "neighbours": 6, "spins": "67% opposed", "J_meV": -4.7}, {"pair": "Co–Co", "distance_Å": 9.18, "neighbours": 6, "spins": "opposed", "J_meV": -0.6}]}, "structure": {"cell": {"a": 7.611, "c": 5.277}, "sites": [["Sr", "6h", 0.3649, 0.0777, 0.25], ["Co", "2c", "1/3", "2/3", 0.25], ["N", "6h", 0.1097, 0.6941, 0.25]], "relaxed_in": "r²SCAN", "starting_structure": "a calculated one from the Materials Project"}, "ground_state": {"method": "r²SCAN", "program": "dft", "energy_above_hull_meV_per_atom": 0, "magnetic_order": "antiferromagnetic", "kind_of_order_is_decided_in_this_method": false}, "notes_on_the_results": {"notes": ["In this calculation it is an insulator. That is judged on a k-mesh, between whose points so narrow a gap may close. The moment on N (0.28 μB) counts as induced, and not as a spin.", "All of one atom's couplings add up to: Co −10.6 meV. In such a sum each counts as positive where it favours this order. The model fades them out between 7 and 14 Å, and each sum is of the faded ones, though the chief couplings are given whole. Pairs that the crystal's symmetry relates have different couplings in this order, which no Heisenberg model on a rigid lattice would give. The couplings are therefore averaged, and then add up to: Co −9.69 meV. In the model, parallel spins lie 18 meV per spin above this order, with the structure held.", "Cooled in UppASD, the model ends in a spiral or canted state, 24 meV per spin below this order. In that state the Co–Co pairs at 5.28 Å that are parallel in this order have a mean cosine of −1.00, and the Co–Co pairs at 7.61 Å that are parallel in this order have a mean cosine of −0.50. That is for the averaged couplings. With those that were calculated, a small turn lowers this order's energy markedly, so a canted state or another order may lie lower.", "In a classical Monte Carlo (UppASD) the cooled state orders at 78 K, against 151 K in mean field. Since that state isn't the collinear order that was calculated, neither of its temperatures is given as a value. Couplings from small turns may not hold so far from the calculated order, so they suggest only that turning some spins would lower it.", "The remaining notes are on the crystal's structure and ground state.", "The magnetic order is undecided, since the states that were compared may fill their orbitals differently.", "Calculated moments can open a gap as narrow as this crystal's in one that is really a metal, as r²SCAN's do in TaSe₂, though a real gap may also be wider."]}, "run_times": {"this_property": ["r²SCAN single point (28 atoms, 30 k-points, spin-polarised, light settings): 23 s on 16 vCPUs (AMD EPYC).", "r²SCAN single point with exchange couplings (28 atoms, 72 k-points, spin-polarised): 8.7 min on 32 vCPUs (AMD EPYC).", "UppASD, classical Heisenberg Monte Carlo temperature scan with the model's ground state (4 spins and 164 couplings per cell, supercells of some thousands of spins): 53 s on 16 vCPUs (AMD EPYC).", "Together these used 5.0 vCPU-hours."]}}